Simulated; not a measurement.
{"formula": "Mg30AlVO32", "space_group": "P4/mmm", "property": "orbital make-up of the electronic states", "method": {"name": "r²SCAN+U (U = 1 eV on V), with Löwdin's projections of the states", "program": "our DFT code", "known_error": "In our tests on eleven compounds of Cr to Ni, VASP's U, which acts on other orbitals than our DFT code's, gave the d states 1 to 9 points more of the valence edge, in one made the lowest empty state another band's, and moved the d states' centre up by up to 0.4 eV and the anion's p down by up to 0.6 in the five where those were compared, while another choice of orbitals often changes a share by 10 to 60% of itself."}, "notes": ["Our DFT code projects the states on free atoms' orbitals, made orthogonal by Löwdin's method, and our own script averages over energy, so counts and shares are approximate.", "A shell's centre is the mean energy of the middle 80% of its filled states, over all its element's atoms, and its marks are the means around their 10% and 90% points. Its count includes its share of the bonds, so a formally empty shell has one too.", "What a shell has below the lowest energy that is counted, as in the 2s bands of N, O and F, is left out, so its count can be short.", "Energies are from the valence-band top, and states are counted down to −12 eV. A shell may have gaps between its marks, so its centre is a mean and needn't be a level. Weight in a distant band can pull a mark far out, and the centre too.", "The U lowers the filled states of the shell that it acts on and raises the empty ones, so these figures depend on its size.", "The shares of the highest filled and the lowest empty state are means over any states that are degenerate with them. Those within 0.3 eV can differ, since a flatter band nearby can outweigh that state.", "The remaining notes are on the crystal's structure and ground state.", "In our tests on oxides, the gap in r²SCAN with a U missed measured ones by 0.5 eV on average, and was about as often too wide as too narrow.", "r²SCAN+U can choose the wrong magnetic order, or give one to a crystal that really has none."], "caution": "Some of these results are doubtful; see the notes after them.", "structure": {"cell": {"a": 8.39, "c": 8.509}, "sites": [["Mg", "1a", 0, 0, 0], ["Mg", "1b", 0, 0, 0.5], ["Mg", "2e", 0, 0.5, 0.5], ["Mg", "2f", 0, 0.5, 0], ["Mg", "4j", 0.2495, 0.2495, 0], ["Mg", "4k", 0.2504, 0.2504, 0.5], ["Mg", "8s", 0.2502, 0, 0.2506], ["Mg", "8t", 0.2512, 0.5, 0.2508], ["Al", "1c", 0.5, 0.5, 0], ["V", "1d", 0.5, 0.5, 0.5], ["O", "2g", 0, 0, 0.249], ["O", "2h", 0.5, 0.5, 0.2116], ["O", "4i", 0, 0.5, 0.247], ["O", "4l", 0.2511, 0, 0], ["O", "4m", 0.2493, 0, 0.5], ["O", "4n", 0.2577, 0.5, 0], ["O", "4o", 0.2424, 0.5, 0.5], ["O", "8r", 0.2502, 0.2502, 0.2495]], "relaxed_in": "r²SCAN+U (U = 1 eV on V)", "starting_structure": "a calculated one from the Materials Project"}, "values": {"filled_shells": {"Al 3p": {"electrons_per_atom": 0.7, "centre_eV": -9.18, "lower_mark_eV": -9.8, "upper_mark_eV": -7.4}, "V 3d": {"electrons_per_atom": 3.9, "centre_eV": -2.03, "lower_mark_eV": -7.5, "upper_mark_eV": -0.3}, "O 2p": {"electrons_per_atom": 5.5, "centre_eV": -7.44, "lower_mark_eV": -9.4, "upper_mark_eV": -6.2}}, "shares_within_0.3_eV_of_the_valence_band_top_percent": {"V 3d": 59, "O 2p": 9, "Al 3p": 1, "the rest": 32}, "shares_within_0.3_eV_of_the_conduction_band_bottom_percent": {"V 3d": 26, "O 2p": 6, "the rest": 68}, "shares_of_the_highest_filled_state_percent": {"V 3d": 68, "O 2p": 9, "Al 3p": 1, "the rest": 22}, "shares_of_the_lowest_empty_state_percent": {"V 3d": 48, "O 2p": 5, "Al 3p": 1, "the rest": 47}}, "ground_state": {"method": "r²SCAN+U", "program": "our DFT code", "energy_above_hull_meV_per_atom": 54, "magnetic_order": "antiferromagnetic"}, "notes_on_the_results": {"notes": ["The rest of the states lies in shells that aren't named, such as most elements' outer s, or in no orbital, as between the atoms. At the conduction-band bottom it is so large that the named shells are a poor description. Most metals' empty p shells aren't projected on, so their neighbours' counts and shares take in part of that weight.", "The remaining notes are on the crystal's structure and ground state.", "The lowest calculated mixture of competing phases rests on the fitted energy of V, with which that metal's compounds are usually off by 0.1 eV for each of its atoms, and seldom by over 0.3. Alloys and other metal-rich compounds of V are left out in r²SCAN+U, and one of them might lower the mixture.", "The electrons with a U may settle in several states, and this is the lowest that a search found in this cell."]}, "run_times": {"this_property": ["Our DFT code, r²SCAN+U single point with density of states (128 atoms, 4×4×4 k-mesh, 7×7×7 k-mesh for the density of states, spin-polarised): 22 min on 16 vCPUs (Intel Xeon)."]}}